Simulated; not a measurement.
{"formula": "PtSnTe", "space_group": "P2_13", "property": "surface energy and band edges", "of": {"face": "(1 1 0)", "termination": "half a plane of Te, with Pt2SnTe at 1.18 Å beneath it as cut"}, "method": {"name": "r²SCAN on a slab, with HSE06 for the band edges that are marked so", "program": "dft", "known_error": "In our tests on ten faces, ionisation energies were on average 0.4 eV off in HSE06 and 0.8 in r²SCAN, and up to 1.1 and 1.7 too low (MgO), and seven faces' affinities 0.3 and 0.4 eV off on average, and up to 0.9 and 1.2; the surface energy is untested."}, "notes": ["The band edges given are the crystal's own.", "The surface stress is rough: in our test on one face of a metal, it went from 0.8 to 1.9 N/m with the mesh and the thickness.", "The cut leaves half of one plane on each side, and a face that ends in a whole plane can have very different values.", "The cut breaks 9.9 Pt–Te (2.73 Å) and 3.3 Pt–Sn (2.69 Å) bonds per nm², for the two new faces together.", "The slab is bare and stoichiometric. A learned potential (PET-OMat) chose its cut and starting positions, from which r²SCAN relaxed it, with its middle held. A reconstruction may have been missed.", "The values leave out spin–orbit coupling."], "caution": "Some of these results are doubtful; see the notes after them.", "structure": {"cell": {"a": 6.544}, "sites": [["Pt", "4a", 0.2533, 0.2533, 0.2533], ["Sn", "4a", 0.8761, 0.8761, 0.8761], ["Te", "4a", 0.6231, 0.6231, 0.6231]], "relaxed_in": "r²SCAN", "starting_structure": "a calculated one from the Materials Project", "slab": {"atoms": 60, "thickness_A": 23.1, "surface_cell": {"a": 6.54, "b": 9.25, "gamma": 90.0}}}, "values": {"surface_energy_J_per_m2": 0.96, "ionisation_energy_eV": 5.0, "electron_affinity_eV": 4.83, "ionisation_energy_hse06_eV": 5.08, "electron_affinity_hse06_eV": 4.82, "work_function_eV": 4.9, "gap_at_face_eV": 0.0, "tensile_surface_stress_averaged_over_directions_N_per_m": 0.9, "outer_atoms_move_out_from_slab_middle_A": {"Te": 0.06}}, "ground_state": {"method": "r²SCAN", "program": "dft", "energy_above_hull_meV_per_atom": 14, "magnetic_order": "none"}, "notes_on_the_results": {"notes": ["The face has states of its own at the Fermi level. Moments or a larger reconstruction could open a gap and lower the energy.", "HSE06 was run on a mesh that is coarse for a slab with no gap, so its band edges are less sure.", "Another cut of this face gives 1.03 J/m², as the mean of its two sides.", "Another cut of this face gives 1.02 J/m².", "The remaining notes are on the crystal's structure and ground state.", "The crystal lies 14 meV per atom above another structure of this formula, one built by analogy in space group Pbca.", "Without spin–orbit coupling, a narrow gap in r²SCAN of a compound of Sb, Te, Hg or Tl can be too wide as well as too narrow."]}, "run_times": {"this_property": ["The learned potential PET-OMat, first guess at the structure, which DFT may not use (12 atoms): 14 s on 4 vCPUs (AMD EPYC).", "The learned potential PET-OMat, screening and relaxations of candidate slabs, 3 runs (at most 128 atoms): from 1.7 min (1 face) to 6.9 min (8 faces) on 16 vCPUs (AMD EPYC), summing to 11 min.", "r²SCAN relaxation in a fixed cell, 2 runs (cell with vacuum): 4 s (24 atoms, 16 k-points, 5 steps) and 6 s (48 atoms, 18 k-points, 4 steps) on one H100 GPU.", "r²SCAN relaxation in a fixed cell, 15 runs (cell with vacuum): from 47 s (36 atoms, 24 k-points, 4 steps) to 8.2 min (60 atoms, 24 k-points, 6 steps) on 16 vCPUs, summing to 39 min.", "r²SCAN single point, 19 runs: from 19 s (36 atoms, 12 k-points, cell with vacuum) to 10 min (60 atoms, 54 k-points, cell with vacuum) on 16 vCPUs, summing to 55 min.", "r²SCAN single point, 5 runs: from 53 s (12 atoms, 160 k-points) to 2.4 min (12 atoms, 828 k-points) on 4 vCPUs (Intel Xeon), summing to 7.6 min.", "r²SCAN single point with band energies, 4 runs (cell with vacuum): from 95 s (60 atoms, 20 k-points, bands at 14 k-points) to 12 min (72 atoms, 36 k-points, bands at 14 k-points) on 16 vCPUs, summing to 24 min.", "r²SCAN single point with band energies, 2 runs (12 atoms, bands at 1 k-point): 16 s (54 k-points) and 19 s (5×5×5 k-mesh) on 4 vCPUs (Intel Xeon).", "HSE06 single point with band energies, 3 runs (12 atoms, 54 k-points): from 34 s (bands at 6 k-points) to 70 s (bands at 4 k-points) on 16 vCPUs, summing to 2.5 min.", "HSE06 single point, 7 runs: from 41 s (12 atoms, 54 k-points) to 20 min (48 atoms, 8 k-points, cell with vacuum) on 16 vCPUs, summing to 38 min.", "Together these used 46 vCPU-hours and 10 s of an H100.", "These runs were for 6 cuts of its faces together."]}}